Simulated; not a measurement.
{"formula": "Er2Co2Al", "space_group": "Immm", "property": "orbital make-up of the electronic states", "method": {"name": "r²SCAN, with Löwdin's projections of the states", "program": "our DFT code", "known_error": "In our tests on 61 crystals, our DFT code and VASP agreed within 0.05 eV on a centre and 1 point on a share nine times in ten, but another choice of orbitals often changes a share by 10 to 60% of itself, and typically moves a centre by 0.1 eV, or by 0.3 for an early metal's d and 0.7 for a metal's p."}, "notes": ["Our DFT code projects the states on free atoms' orbitals, made orthogonal by Löwdin's method, and our own script averages over energy, so counts and shares are approximate.", "A shell's centre is the mean energy of the middle 80% of its filled states, over all its element's atoms, and its marks are the means around their 10% and 90% points. Its count includes its share of the bonds, so a formally empty shell has one too.", "Energies are from the Fermi level, and states are counted down to −12 eV, or −17 for Er 5d and Al 3p. A shell may have gaps between its marks, so its centre is a mean and needn't be a level. Weight in a distant band can pull a mark far out, and the centre too.", "Densities of states are of both spins, and are converged to about 5%, except beside narrow peaks and in dips. Those at the Fermi level are averaged over about 0.1 eV, so beside a steep edge they take in its tail.", "The rest of the states lies in shells that aren't named, such as most elements' outer s, or in no orbital, as between the atoms. Most metals' empty p shells aren't projected on, so their neighbours' counts and shares take in part of that weight.", "The d shell of Er is wide enough to take in part of the neighbours' states, so its weight in the filled states and at the Fermi level can be too high.", "The remaining notes are on the crystal's structure and ground state.", "Er is calculated as trivalent, with its 4f electrons held in the core, so their moment and levels are left out. Its PAW file is pslibrary's, regenerated with an added f projector that was set by agreement with VASP.", "r²SCAN puts the magnetic metals Cr, Fe and Co too low in energy beside many of their compounds, so one that has been made can seem unstable, most of all where that element is among its competing phases.", "r²SCAN can give a metal moments that are too large, or that the real one lacks, and can choose the wrong order."], "values": {"filled_shells": {"Er 5d": {"electrons_per_atom": 2.2, "centre_eV": -2.19, "lower_mark_eV": -4.7, "upper_mark_eV": -0.4}, "Co 3d": {"electrons_per_atom": 7.9, "centre_eV": -1.91, "lower_mark_eV": -3.2, "upper_mark_eV": -0.8}, "Al 3p": {"electrons_per_atom": 2.4, "centre_eV": -2.63, "lower_mark_eV": -4.7, "upper_mark_eV": -0.6}}, "states_at_the_fermi_level_per_eV_per_atom": 0.72, "mean_states_per_eV_per_atom_in_ranges_from_the_fermi_level": {"−1.5 to 0 eV": 1.05, "−0.3 to 0 eV": 0.71, "0 to 0.3 eV": 0.64, "0 to 1.5 eV": 0.84}, "shares_at_the_fermi_level_percent": {"Co 3d": 41, "Er 5d": 32, "Al 3p": 16, "the rest": 11}, "states_at_the_fermi_level_per_eV_per_atom_of_its_element": {"Er 5d": 0.57, "Co 3d": 0.74, "Al 3p": 0.57}}, "structure": {"cell": {"a": 4.087, "b": 5.299, "c": 8.328}, "sites": [["Er", "4i", 0, 0, 0.2945], ["Co", "4g", 0, 0.2858, 0], ["Al", "2b", 0, 0.5, 0.5]], "relaxed_in": "r²SCAN", "starting_structure": "a calculated one from the Open Quantum Materials Database"}, "ground_state": {"method": "r²SCAN", "program": "our DFT code", "energy_above_hull_meV_per_atom": 5, "magnetic_order_without_4f_moments": "antiferromagnetic"}, "notes_on_the_results": {"notes": ["Within 1.5 eV of the Fermi level the density of states, per eV and atom and averaged over about 0.1 eV, is highest (2.10) at the lower end of that range. Within 1.5 eV of the Fermi level it is lowest (0.60) at +0.25 eV."]}, "run_times": {"this_property": ["Our DFT code, r²SCAN single point with density of states (10 atoms, 294 k-points, 1,690-point k-mesh for the density of states, spin-polarised): 34 s on 16 vCPUs (AMD EPYC)."]}}